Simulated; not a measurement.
{"formula": "LiGa", "space_group": "Fd-3m", "property": "barrier to an atom's migration", "of": {"atom": "Li", "mechanism": "interstitial", "path": "the easiest"}, "method": {"name": "r²SCAN in a supercell, on paths from nudged elastic bands in the learned potential PET-MAD", "program": "The DFT code, with UPET 0.3.1 and ASE 3.30 for the paths", "known_error": "For self-interstitials in our tests, plain r²SCAN was within 0.06 eV of the measured barrier in four pure metals, and 0.8 eV above it in platinum."}, "notes": ["The barrier is the least energy, above the lowest form of one isolated interstitial, at which the hops that were found join into an endless path. The energy to make the interstitial, its binding to other defects, and zero-point motion are left out.", "The supercell has 64 atoms and repeats every 10.7 Å, with the crystal's lattice held. The interstitial is neutral, since the crystal is a metal.", "The potential's own figures, the hops' lengths and the size corrections come from structures that the learned potential PET-MAD relaxed and DFT didn't. The potential was trained on r²SCAN.", "Each energy has its own size correction, for the strain between the defect and its periodic copies, which the potential finds in a cell of 256 atoms.", "Fixed settings of the search for hops, unless a run says otherwise: BFGS relaxes the defect's forms to 0.015 eV/Å or for 150 steps, whichever comes first. Each hop is first relaxed halfway along, in up to 5 of the roomiest ways past the atoms in between. Only hops that may bear on a barrier, and a few more, get a band, by one of those ways. Another way gets one only if its middle lies below that band's top, so a lower way can be missed. A band starts with 5 to 9 images between its ends, and has springs of 1 eV/Å² and the improved tangent. FIRE moves it to 0.3 eV/Å or for 25 steps, and then, with its top image climbing and looser limits for the others, to 0.04 eV/Å or for 80 steps. A band that passes a resting place is split there. A top image that hasn't settled is then moved on its own, by BFGS. A hop is given up if its ends relax to other places, if over 0.12 eV/Å is left on its top image, or if an atom jumps over 2.2 Å between images. In a larger cell BFGS relaxes each form and saddle to 0.01 eV/Å or for 110 steps, with a saddle kept from moving along its unstable mode, or along its band if none is found. It counts as lost there if its fastest atom's distance to one of its 4 nearest neighbours changes by over 0.3 Å. Any band still running 120 minutes into the search is stopped, and so is any relaxation at 180 minutes.", "Fixed settings of the denser bands in PET-MAD: up to 12 hops that still have no saddle, and may decide the easiest path or the barrier that was asked for, get such bands from two starts, and keep the lower. Those have 7 to 35 images between their ends, whatever number the run has set, and springs of 5 eV/Å². FIRE moves them whole for up to 250 steps, and only then do their top images climb, by BFGS. They are given up 220 minutes into the search, and in this potential the search's other two limits on time are 180 minutes longer than usual.", "Fixed settings of DFT's correction of a hop: it takes up to 10 quasi-Newton steps, which start from the potential's force constants and move no atom over 0.2 Å. They end once the next is predicted to change the energy by under 0.02 eV, or 0.06 after the last that is allowed, and that change is added. A saddle whose first forces reach 0.15 eV/Å (rms) is also tested by a step off it, if any step is left."], "caution": "Some of these results are doubtful; see the notes after them.", "values": {"barrier_eV": 0.02, "path_crosses_the_crystal": "in all three directions", "hops_calculated_in_DFT": [{"between": "form B and form A", "length_Å": 0.83, "saddle_above_the_lowest_form_eV": 0.02}], "energy_above_the_lowest_form_eV": {"form B": 0.0, "form A": 0.02}, "size_correction_in_the_barrier_eV": -0.02, "by_the_learned_potential_alone": {"barrier_eV": 0.02, "energies_along_the_limiting_hop_without_size_correction_eV": [0.0, 0.0, 0.01, 0.01, 0.01, 0.0, 0.0], "limiting_hop_bows_by_Å": 0.0}}, "structure": {"origin_choice": 2, "cell": {"a": 6.171}, "sites": [["Li", "8a", 0.125, 0.125, 0.125], ["Ga", "8b", 0.375, 0.375, 0.375]], "relaxed_in": "r²SCAN", "starting_structure": "a measured one from the Crystallography Open Database"}, "measured": ["The measured activation energy for migration of its Li atoms is 0.11 eV, around 175 K, from ⁷Li NMR spin–lattice relaxation (Nakamura et al., Faraday Discussions, 2007).", "An activation energy can include the energy of making or freeing the defect that moves, and is a mean over the paths that are taken."], "ground_state": {"method": "r²SCAN", "program": "dft", "energy_above_hull_meV_per_atom": 11, "magnetic_order": "none"}, "notes_on_the_results": {"notes": ["As the potential relaxes it, without DFT, the interstitial can rest in several forms. Form A is spread out, with 3 Li atoms off their sites in place of 2, whose sites span 2.67 Å. Form B, which is 0.02 eV higher, is a pair of Li atoms 2.06 Å apart, in place of one on a site of Li.", "The potential's figures are counted from its own lowest form, which it puts 0.02 eV below the one that is lowest in r²SCAN.", "The limiting hop runs uphill nearly all the way, so the barrier is the interstitial's own energy at its upper end, from which it has next to no barrier against falling back.", "Where the potential has the limiting hop's saddle, the Li that moves farthest has 2 Li at 2.12 to 2.41 Å and 3 Ga at 2.32 to 2.68 Å (of the other atoms the nearest is Li, at 2.66 Å). On the site that it leaves, its nearest Li in the perfect crystal are 4 at 2.67 Å.", "On the potential's interstitial and saddle, r²SCAN found forces of 0.07 eV/Å (rms). Relaxing them in r²SCAN moved atoms by up to 0.11 Å. That took 1 step for the interstitial and 1 step for the saddle.", "In the supercell the potential has 0.01 eV for the saddle that limits its own easiest path, and on the same structures, with no atom moved, a second potential, PET-OMat, has 0.02 eV.", "The search follows a limited number of forms and hops, and can miss a lower path. Of 2 candidate hops, 1 was followed to a saddle. The search dropped 1 of the 2 beforehand, for lying over about 5 eV halfway or for sliding to another resting place."]}, "run_times": {"this_property": ["The learned potential PET-MAD, relaxations and nudged elastic bands for an interstitial's hops, then single points of the smaller cell in PET-OMat (65 atoms, at least 1 path, minima and saddles relaxed again with 257 atoms): 4.7 min on 16 vCPUs (AMD EPYC).", "The learned potential PET-MAD, finite-difference Hessian to precondition DFT's steps, 3 runs (65 atoms): 56 to 61 s each on 4 vCPUs (AMD EPYC), summing to 3.0 min.", "r²SCAN single point, 6 runs (65 atoms, 4×4×4 k-mesh): 47 s to 4.0 min each on 16 vCPUs, summing to 11 min.", "Together these used 4.4 vCPU-hours."]}}